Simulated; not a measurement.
{"formula": "Zn2SnSiN4", "space_group": "I-4", "property": "quasiparticle band gap", "method": {"name": "G₀W₀ from r²SCAN with the DFT code's correction for the incomplete basis and the self-energy's off-diagonal terms, without phonons or spin–orbit coupling, but for the values that name the coupling", "program": "The DFT code, with the basis correction and the off-diagonal terms from", "known_error": "In our tests on 8 compounds of Zn, G₀W₀ from r²SCAN with the basis correction and the self-energy's diagonal alone missed 4 measured band gaps by 0.3 eV on average (by 11% in the median) and by 0.6 at worst, and was too wide in 3 and too narrow in 1. It lay from 0.13 eV below to 1.20 eV above the 4 measured optical gaps, which excitons can lower, and differed from them by 18% in the median. Spin–orbit coupling was included in those tests. This record also has the off-diagonal terms, which usually narrow the gaps of Zn's oxides. With them and with spin–orbit coupling, in 3 compounds of Zn, G₀W₀ from r²SCAN missed 3 measured band gaps by 0.2 eV on average (by 9% in the median) and by 0.3 at worst, and was too wide in 2 and too narrow in 1."}, "notes": ["For the gap with spin–orbit coupling, each band edge is moved as the coupling moves it in r²SCAN.", "Excitons absorb light below this gap: by some tens of meV in a covalent semiconductor, by up to several tenths of an eV in an oxide, and by 1 to 4 eV where molecular ions or separate groups, such as NO₂⁻ or VO₄³⁻, hold them.", "Coordinates of k are in the reciprocal axes of the conventional cell."], "structure": {"cell": {"a": 4.589, "c": 8.936}, "sites": [["Zn", "2a", 0, 0, 0], ["Zn", "2c", 0, 0.5, 0.25], ["Sn", "2b", 0, 0, 0.5], ["Si", "2d", 0, 0.5, 0.75], ["N", "8g", 0.2197, 0.2762, 0.8626]], "relaxed_in": "r²SCAN", "starting_structure": "a calculated one from the Open Quantum Materials Database"}, "values": {"band_gap_eV": 3.08, "gap_type": "indirect", "valence_top_at": "near k = (0.57, 0.01, 0)", "conduction_bottom_at": "Γ", "least_direct_gap_eV": 3.18, "least_direct_gap_at": "Γ", "numerical_error_eV": 0.25, "quasiparticle_weight_at_valence_top": 0.77, "quasiparticle_weight_at_conduction_bottom": 0.81, "gap_between_the_same_states_in_r²SCAN_eV": 1.84, "gap_between_the_same_states_with_bare_exchange_eV": 10.0, "band_gap_with_spin_orbit_eV": 3.07, "least_direct_gap_with_spin_orbit_eV": 3.18}, "ground_state": {"method": "r²SCAN", "program": "dft", "energy_above_hull_meV_per_atom": 26, "band_gap_eV": 1.84, "band_gap_with_spin_orbit_eV": 1.83, "magnetic_order": "none"}, "notes_on_the_results": {"notes": ["On 64 k-points, with the screening and the empty bands cut off at 100 eV, G₀W₀'s gap is an unconverged 2.86 eV between the two states that form the edges with the basis correction, but before the bands mix. Extrapolating the mesh, from 32 and 64 points, changes that by +0.03 eV. The DFT code's own correction for the incomplete basis, taken from two further runs on that finer mesh, one without it and one with it and with the program's own choice of bands and screening cutoff, changes it by +0.25 eV. The self-energy's off-diagonal terms, which let the bands mix, are from one more run on that mesh, and change the gap by −0.06 eV. An edge lies between the mesh's points, where the correction is interpolated. The numerical error is about ±0.25 eV, mostly from the basis. The basis's share of that error isn't measured for this crystal, but is taken as 40% of the correction, and at least 0.25 eV. That of the mixing isn't estimated, and is left out.", "Where r²SCAN mixes Zn's filled 3d levels into the valence top, the off-diagonal terms can undo part of that and raise the top, though no second code has checked by how much.", "The weights Z, the gaps between the same states and any remark on the bands' order are for the states before they mix.", "The compact d levels of Zn converge very slowly with the basis in GW, so where they form a band edge, the gap rests on the DFT code's correction for that basis, and may be off by a few tenths of an eV. Its accuracy isn't established for Zn, where the error may be larger.", "Spin–orbit coupling changes r²SCAN's gap by under 0.02 eV.", "The quasiparticle equation is linearised, but for the off-diagonal terms' effect, which is the difference between its roots with and without them. The weights Z are from the runs without the basis correction.", "The DFT code gives the quasiparticle levels and their correction for the basis, and our own scripts extrapolate them in k-points and interpolate them onto a denser mesh of k-points."]}, "run_times": {"this_property": ["G₀W₀@r²SCAN quasiparticle energies with their ground state, 2 runs (8 atoms, 245 bands, 100 eV screening cutoff): 11 s (32 k-points) and 17 s (4×4×4 k-mesh) on 4 vCPUs (AMD EPYC).", "r²SCAN single point with band energies, 2 runs (8 atoms, 5×5×5 k-mesh): 6 s (bands at 10 k-points) and 6 s (bands at 2 k-points) on 4 vCPUs (AMD EPYC).", "G₀W₀@r²SCAN quasiparticle energies without the basis correction, with their ground state (8 atoms, 4×4×4 k-mesh, 245 bands, 100 eV screening cutoff): 49 s on 4 vCPUs (Intel Xeon).", "G₀W₀@r²SCAN quasiparticle energies with the basis correction, with their ground state (8 atoms, 4×4×4 k-mesh, 166 bands, 101 eV screening cutoff): 56 s on 4 vCPUs (Intel Xeon).", "G₀W₀@r²SCAN quasiparticle energies with the basis correction and off-diagonal terms, with their ground state (8 atoms, 4×4×4 k-mesh, 166 bands, 101 eV screening cutoff): 51 s on 4 vCPUs (Intel Xeon).", "r²SCAN+SOC single point with band energies (8 atoms, 5×5×5 k-mesh, with a search for the band edges over many further k-points): 7 s on 16 vCPUs (AMD EPYC).", "Together these used 15 vCPU-minutes."]}}